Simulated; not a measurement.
{"formula": "MgWO4", "space_group": "P2/c", "property": "the electronic and static permittivities, Born charges and optical vibrations at Γ", "method": {"name": "a repeat of the dielectric response, starting from the crystal as relaxed in r²SCAN", "program": "VASP 6.6.1", "run_in": "r²SCAN", "the_first_calculation_was_run_in": "r²SCAN", "as_run": ["VASP calculated the response to a field from finite fields, and the vibrations at Γ from displacements in r²SCAN, for the crystal as our DFT code relaxed it."], "by_quantity": ["birefringence: r²SCAN, of the electrons alone, at long wavelengths; in size", "refractive index: r²SCAN, of the electrons alone, at long wavelengths"], "the_first_calculation_in_general": "Perturbation theory gives the electronic permittivity and, except in most magnets, the Born charges. Where it can't take the ground state's functional, another stands in. Harmonic vibrations give the ions' part. Against measurements, r²SCAN's electronic permittivity was typically 5% off (HSE06's 2%), at worst 31% high or 66% low, and the top frequency 3%. Across 120 crystals, r²SCAN's static permittivity was typically 4% off below 20, and 21% above. Our DFT code gives the electrons' response and force constants. A repeat uses VASP. Our own scripts take slopes where runs give only forces or Berry phases, impose symmetry and sum rules, find the modes, and apply Gonze and Lee's formulas.", "caveats": ["VASP's response to a field is on a fixed k-mesh, and unlike our DFT code's has no test of its own error."]}, "notes": ["VASP calculated the response to a field from finite fields, and the vibrations at Γ from displacements in r²SCAN, for the crystal as our DFT code relaxed it.", "VASP's response to a field is on a fixed k-mesh, and unlike our DFT code's has no test of its own error. We set its finite fields up to 2.5 times as strong as those from which VASP warns of tunnelling."], "structure": {"cell": {"a": 4.685, "b": 5.687, "c": 4.923, "beta": 90.5}, "sites": [["Mg", "2e", 0, 0.1712, 0.25], ["W", "2f", 0.5, 0.6827, 0.25], ["O", "4g", 0.243, 0.1229, 0.5995], ["O", "4g", 0.284, 0.3925, 0.0634]], "relaxed_in": "r²SCAN", "starting_structure": "a measured one from the Crystallography Open Database"}, "values": {"electronic_permittivity": 4.06, "static_permittivity": 13.1, "refractive_index": 2.015, "birefringence": 0.215, "lowest_optical_vibration_at_Γ_in_cm⁻¹": 99, "highest_vibration_at_Γ_without_the_longitudinal_shift_in_cm⁻¹": 930, "highest_vibration_at_Γ_with_the_longitudinal_shift_in_cm⁻¹": 932}, "notes_on_the_results": {"notes": ["Electronic permittivity ε∞, with the ions held: 3.94 along b, and from 3.69 to 4.56 in the plane of a and c, with a mean of 4.06. Well below the gap and above the vibrations, the mean gives a refractive index of 2.015, and the birefringence is 0.215.", "Born charges in e, as means over directions: Mg +2.63 (principal values +2.32, +2.48 and +3.09), W +5.69 (principal values +4.36, +5.49 and +7.23), O1 −1.99 (principal values −3.67, −1.27 and −1.03), O2 −2.17 (principal values −3.66, −1.88 and −0.98).", "Static permittivity, with the ions free and the cell held: 10.8 along b, and from 10.7 to 17.7 in the plane of a and c, with a mean of 13.1. Of the 9.02 that the ions add to the mean, 2.02 comes from the vibration at 245 cm⁻¹ (kinetic energy 77% O and 19% W), 1.13 from that at 302 cm⁻¹ (74% Mg and 18% O) and 0.98 from that at 577 cm⁻¹ (89% O and 11% W). The lowest vibration that adds 0.1 or more is at 195 cm⁻¹ (71% O and 23% Mg), and adds 0.47. The polar vibrations' mean frequency, weighted by what each adds and taken over inverse squares, is 303 cm⁻¹.", "Optical vibrations at Γ, without the longitudinal shift, run from 99 to 930 cm⁻¹, and number 33. The lowest one's kinetic energy is 90% W, and the highest one's 96% O. With the field that a long polar wave brings, the highest frequency in any direction is 932 cm⁻¹."]}, "run_times": {"this_calculation": ["VASP, r²SCAN finite-field permittivity and Born charges with their ground state (12 atoms, 100 k-points): 20 min on 16 vCPUs (AMD EPYC).", "VASP, r²SCAN forces in one displaced cell for Γ phonons, 18 runs (12 atoms, 72 k-points): 89 s to 1.9 min each on 16 vCPUs, summing to 32 min.", "Together these used 14 vCPU-hours."]}}